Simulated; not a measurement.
{"formula": "BePuO4(OH)", "space_group": "C2/c", "property": "band gap", "method": {"name": "HSE06, without phonons or spin–orbit coupling", "program": "dft", "known_error": "We have no test on such magnets, and in our tests on four magnetic dioxides of actinides HSE06 missed the measured gap by 0.3 eV on average."}, "notes": ["HSE06's band edges were sought on its k-mesh, at points where the ground state's bands lie at or near their edges, and where its own levels pointed to a narrower gap. So a place that symmetry doesn't fix is usually taken from those bands, and is only rough.", "Spin–orbit coupling, which is left out, splits a partly filled f shell, and may change this gap markedly.", "Coordinates of k are in the reciprocal axes of the conventional cell.", "The remaining notes are on the crystal's structure and ground state.", "A partly filled 5f shell has several states in r²SCAN, and a calculation can end in one that is up to 0.1 eV per atom above the lowest, with another gap and another ranking of the magnetic orders.", "r²SCAN puts the filled 5f levels of plutonium too high and the empty ones too low, so the real gap may be much wider than r²SCAN's, as it was by 1.5 to 2 eV in our tests of three dioxides.", "r²SCAN can choose the wrong magnetic order, or give one to a crystal that really has none."], "caution": "The crystal's structure or ground state is in some doubt; see the notes after the results.", "structure": {"cell": {"a": 7.632, "b": 7.241, "c": 7.555, "beta": 113.14}, "sites": [["Be", "4e", 0, 0.1148, 0.25], ["Pu", "4c", 0.25, 0.25, 0], ["O", "4e", 0, 0.6266, 0.25], ["O", "8f", 0.1061, 0.2532, 0.1555], ["O", "8f", 0.1566, 0.0131, 0.9152], ["H", "4e", 0, 0.4923, 0.25]], "relaxed_in": "r²SCAN", "starting_structure": "a calculated one from the Alexandria database"}, "values": {"band_gap_eV": 2.94, "gap_type": "indirect", "valence_top_at": "zone-boundary point k = (0.5, 0.5, 0)", "conduction_bottom_at": "Γ", "least_direct_gap_eV": 3.01, "least_direct_gap_at": "near k = (0, 0.2, 0)", "band_gap_with_spin_orbit_eV": null}, "ground_state": {"method": "r²SCAN", "program": "dft", "energy_above_hull_meV_per_atom": 159, "band_gap_eV": 1.75, "band_gap_with_spin_orbit_eV": 1.41, "magnetic_order": "antiferromagnetic"}, "notes_on_the_results": {"notes": ["HSE06 with spin–orbit coupling isn't set up here for magnets. The change that the coupling makes in r²SCAN would leave a gap of 2.60 eV, but what it does to this partly filled shell there needn't hold in HSE06.", "The remaining notes are on the crystal's structure and ground state.", "The ground state's moments on plutonium are the spins alone, without the orbital moments that spin–orbit coupling brings. The real moments on plutonium, and their order, may be quite different, or they may vanish."]}, "run_times": {"this_property": ["HSE06 single point with band energies, 2 runs (16 atoms, 45 k-points, spin-polarised): 4.3 min (bands at 8 k-points) and 14 min (bands at 10 k-points) on 16 vCPUs (Intel Xeon).", "PBEsol+U single point, 2 runs (16 atoms, 12 k-points, spin-polarised): 6 s each on 4 vCPUs (AMD EPYC).", "PBEsol+U search for the lowest filling of the orbitals (16 atoms, 12 k-points, spin-polarised, light settings): 5 s on 4 vCPUs (AMD EPYC).", "Together these used 4.9 vCPU-hours."]}}